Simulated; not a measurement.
{"formula": "CaPb4Te5", "space_group": "I4/mmm", "property": "band gap", "method": {"name": "HSE06, without phonons or spin–orbit coupling, but for the values that name the coupling", "program": "our DFT code", "known_error": "In our tests on 56 compounds of Tl, Pb or Bi, HSE06 without spin–orbit coupling missed the measured gap by 0.5 eV on average, and was usually too wide."}, "notes": ["HSE06's band edges were sought on its k-mesh, at points where the ground state's bands lie at or near their edges, and where its own levels pointed to a narrower gap. So a place that symmetry doesn't fix is usually taken from those bands, and is only rough.", "The change that spin–orbit coupling makes to the gap is from HSE06 made self-consistent with it.", "The gap with the coupling is the one to compare with measurement.", "In our tests on 16 gaps under 4 eV, HSE06 with the coupling was 0.2 eV narrower than measured on average, and it can be 1 eV narrower in an ionic crystal.", "Coordinates of k are in the reciprocal axes of the conventional cell.", "The remaining notes are on the crystal's structure and ground state.", "The ground state's two gaps alone don't show whether spin–orbit coupling has inverted the bands."], "values": {"band_gap_eV": 1.42, "gap_type": "indirect, but nearly direct", "valence_top_at": "near k = (0.46, 0, 0)", "conduction_bottom_at": "zone-boundary point k = (0.5, 0, 0.5)", "least_direct_gap_eV": 1.44, "least_direct_gap_at": "near k = (0.46, 0, 0)", "band_gap_with_spin_orbit_eV": 0.46, "gap_type_with_spin_orbit": "direct, or nearly so", "least_direct_gap_with_spin_orbit_eV": 0.46}, "structure": {"cell": {"a": 4.573, "c": 32.375}, "sites": [["Ca", "2a", 0, 0, 0], ["Pb", "4e", 0, 0, 0.1998], ["Pb", "4e", 0, 0, 0.4002], ["Te", "2b", 0, 0, 0.5], ["Te", "4e", 0, 0, 0.0985], ["Te", "4e", 0, 0, 0.2999]], "relaxed_in": "r²SCAN+rVV10", "starting_structure": "a calculated one from the Alexandria database"}, "ground_state": {"method": "r²SCAN+rVV10", "program": "our DFT code", "energy_above_hull_meV_per_atom": 6, "band_gap_eV": 1.27, "band_gap_with_spin_orbit_eV": 0.35, "magnetic_order": "none"}, "repeats": [{"of": "relaxation and ground state", "report": ["VASP relaxed CaPb₄Te₅ again in r²SCAN+rVV10, from our DFT code's structure but with its own starting spins, with VASP's own PAW files and energies of the elements. Our DFT code's values are in brackets.", "It has space group I4/mmm, with a = 4.578 Å (4.573 Å), c = 32.415 Å (32.375 Å), and no atom shifted by more than 0.002 Å within the cell.", "Formation energy: −0.768 eV per atom (−0.770).", "Volume: 33.97 Å³ per atom (33.85).", "Gap in HSE06: 1.43 eV (1.42).", "Gap in r²SCAN+rVV10: 1.28 eV (1.27).", "For the gap, VASP ran HSE06 on a coarse k-mesh. Its gap is corrected by the change in our DFT code's from that mesh to the ground state's, which is +0.02 eV."], "run_times": {"this_calculation": ["The learned potential PET-OMat, finite-difference Hessian to precondition DFT's relaxation (10 atoms): 10 s on 4 vCPUs (AMD EPYC).", "Our DFT code, HSE06 single point with band energies (10 atoms, 9 k-points, bands at 2 k-points): 6 s on 16 vCPUs (AMD EPYC)."]}}], "notes_on_the_results": {"notes": ["At their nearest, the two edges' k-points lie 0.11 Å⁻¹ apart."]}, "run_times": {"this_property": ["Our DFT code, HSE06 single point with band energies, 2 runs (10 atoms, bands at 4 k-points): 21 s (49 k-points) and 23 s (25 k-points) on 16 vCPUs.", "Our DFT code, HSE06+SOC single point with band energies (10 atoms, 49 k-points, bands at 2 k-points): 81 s on 32 vCPUs (AMD EPYC).", "Together these used 55 vCPU-minutes."]}}